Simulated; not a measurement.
{"material": "amorphous SiO₂/largely crystalline HfO₂ with an oxide layer of 75% Gd and 25% In", "family": "dipole layers between amorphous silica and largely crystalline hafnia", "design": {"dopant": "Gd", "codopant": "In", "share": 25}, "added_cations_1e14_per_cm2": {"Gd": 5.44, "In": 1.81}, "method": "Learned potentials made this structure. NEP89 quenched the two films, and PET-MAD relaxed them, and then, with every mass set to 25 u, melted the middle of the stack at 5000 K, held it at 3200 K for 4.5 ps, cooled it to 1400 K in 9 ps and then to 100 K, and relaxed it. r²SCAN in VASP at 420 eV (PAW, Γ point, dipole correction) then relaxed it for up to 12 steps, towards 0.12 eV/Å. Atoms tagged 0 stayed where the potentials put them, and those tagged 2 moved as one body. A threshold shift is the vacuum step of a blank, which is the same stack with a layer of HfO₂, less this stack's. The learned potential is poor for open 4f shells, so it melted Y in place of Gd, and only the DFT relaxation tells the two apart. There Gd is trivalent, with its 4f electrons held in the core, so their levels are left out of the gap. Our DFT code has no PAW file of Eu, Gd or Yb with 4f in the core, so VASP calculated these cells. The undoped ones are our DFT code's.", "check_against_measurements": "This method missed its check: for six elements, differences between mean shifts were 0.32 V off, where 0.25 was allowed and predicting no change gives 0.44. That supports a large change's direction, and not its size. The other quantities are unchecked. Measured with Gd alone, in other stacks: about −0.35 V from a cap of unknown dose, though +0.11 V without the gate's silicon overlayer (Caraveo-Frescas et al., Applied Physics Letters, 2012). No measured shift was compared for In.", "limits": "There is no silicon channel, gate metal or fixed charge, and the layer was put at the interface by hand. The potentials have no explicit long-range electrostatics. PET-MAD's energies favour large dipoles more than r²SCAN's do, so it probably exaggerates differences between layers. The slab's free faces can set its gap. The melt's height is fixed by an assumed volume for each oxide, which the added thickness mostly repeats.", "note": "This is one small glass. Its step scatters from glass to glass by 0.6 to 1.2 V, depending on the layer, so only the mean of many is a prediction. A state's shares are of its weight inside VASP's PAW spheres, and another division would give other shares.", "zero_of_the_shifts": "The blank only adds HfO₂ to HfO₂, which should shift nothing, yet its vacuum step lies 0.26 ± 0.05 V from that of the stack with no layer, for an unknown cause. So the zero of these shifts is unsure by about that much, and those from the blank were mostly more negative than the measured ones.", "threshold_shift_of_all_cells_V": {"mean": -0.324, "standard_error": 0.075, "cells": 127, "mean_from_the_stack_with_no_layer": -0.064}, "r2SCAN": {"vacuum_step_hafnia_less_silica_eV": -0.546, "slab_gap_eV": 2.974, "highest_filled_state_shares": {"O": 0.94, "Si": 0.0, "Hf": 0.02, "In": 0.01, "Gd": 0.03}, "lowest_empty_state_shares": {"O": 0.37, "Si": 0.0, "Hf": 0.09, "In": 0.46, "Gd": 0.07}, "threshold_shift_V": -0.422, "largest_force_left_eV_per_angstrom": 0.392, "dopants": {"Gd": {"effective_coordination_number": 5.3, "oxygen_bond_angstrom": 2.277, "share_of_its_oxygens_on_Si": 0.2, "share_of_its_oxygens_on_Hf": 0.72}, "In": {"effective_coordination_number": 4.43, "oxygen_bond_angstrom": 2.116, "share_of_its_oxygens_on_Si": 0.12, "share_of_its_oxygens_on_Hf": 0.62}}, "Si_O_Si_bridges": 45, "oxygens_on_one_Si": 6, "O_O_bonds": 0}, "structure_from_the_learned_potentials": {"cell_angstrom": [10.5, 10.5, 29.0], "elements": "O O O Si O O Si O O Si Si Si O O Si Si O Si O Si O Si Si Si O O Si O Si O O O Si Si O O Si O O Si O O Si O O O O O O O O O O Si O Si Si O O Si O O O O O O O O Si O O O O Hf Hf O O O O O O O O Hf Hf O O Hf O O O Hf O O O O Hf Hf O O O O Hf O Hf O O O Hf O Hf Hf O O O O O Hf Hf Hf O O O Hf Hf O O Hf O Hf O O O Hf O Hf O O O O Hf O Hf O In O Gd O Gd O O Gd O In O Gd O O O Gd O O Gd O", "tags": "01101111001111000100001000001101110101111011110100001100111001111000101021211221222121121211111111222211122221221211122112212211122222112112221111111111111111111111", "positions_angstrom": [[9.99, 1.163, 5.208], [6.968, 1.103, 10.856], [4.214, 8.348, 12.591], [6.334, 0.602, 6.998], [10.282, 8.334, 9.191], [10.197, 6.231, 14.161], [10.394, 6.295, 12.58], [0.345, 9.745, 11.38], [8.33, 4.993, 7.701], [7.31, 4.896, 8.965], [10.499, 1.772, 9.124], [4.374, 9.505, 11.429], [5.63, 8.976, 10.499], [0.021, 2.992, 10.184], [10.016, 8.405, 7.589], [2.273, 7.023, 6.818], [2.165, 5.665, 5.92], [5.656, 7.558, 9.596], [5.89, 4.426, 8.284], [10.462, 2.546, 5.997], [2.137, 4.033, 7.99], [7.879, 7.685, 5.775], [2.499, 5.147, 12.008], [8.198, 4.75, 6.084], [9.816, 9.944, 7.088], [5.176, 10.099, 6.446], [4.969, 8.501, 6.668], [7.59, 0.715, 5.98], [6.211, 1.151, 12.287], [6.907, 6.518, 9.341], [8.616, 7.689, 7.212], [6.133, 2.614, 12.944], [9.845, 4.428, 10.379], [9.784, 8.712, 10.694], [2.608, 6.528, 8.343], [8.222, 4.257, 10.1], [9.007, 10.452, 5.763], [1.94, 3.803, 12.644], [2.7, 4.883, 10.425], [7.784, 0.23, 9.775], [1.882, 1.165, 12.285], [3.49, 7.952, 6.224], [4.798, 6.838, 12.275], [8.302, 9.362, 10.496], [9.112, 1.025, 9.382], [2.847, 2.368, 14.605], [8.546, 9.016, 5.011], [9.853, 4.91, 11.909], [6.987, 0.029, 8.363], [0.841, 7.789, 6.867], [8.214, 6.169, 5.241], [1.482, 3.083, 5.637], [4.794, 6.659, 10.655], [1.781, 2.386, 13.405], [6.249, 7.796, 5.93], [5.566, 3.624, 6.885], [1.91, 5.228, 9.072], [7.714, 6.942, 15.566], [1.281, 0.894, 9.586], [2.477, 4.132, 6.405], [10.492, 2.224, 7.58], [6.954, 0.354, 13.538], [4.784, 0.412, 12.084], [2.943, 9.76, 10.725], [3.867, 5.608, 12.759], [5.664, 2.043, 7.198], [4.088, 3.887, 6.257], [4.992, 8.235, 8.257], [1.628, 0.184, 11.012], [6.736, 4.058, 5.837], [0.3, 5.398, 9.439], [9.41, 3.754, 5.654], [3.539, 0.378, 21.975], [8.696, 0.354, 19.896], [2.127, 5.635, 22.46], [4.754, 5.39, 15.515], [2.382, 9.048, 20.301], [8.747, 2.137, 23.939], [8.749, 9.132, 23.941], [2.373, 5.61, 20.186], [1.012, 0.386, 22.175], [6.263, 3.887, 22.175], [0.69, 9.136, 23.987], [6.373, 5.655, 18.755], [10.043, 0.385, 23.567], [10.082, 9.337, 19.539], [10.129, 5.617, 20.008], [2.128, 9.135, 22.46], [5.606, 2.386, 16.123], [8.748, 5.637, 23.942], [2.142, 0.37, 18.459], [8.993, 3.897, 19.777], [7.623, 2.156, 20.294], [1.478, 6.392, 12.205], [7.652, 5.639, 20.345], [4.93, 0.342, 18.176], [3.807, 7.411, 19.912], [6.966, 2.126, 14.769], [8.791, 7.38, 21.982], [3.498, 9.133, 23.933], [8.791, 0.381, 21.984], [0.689, 2.136, 23.988], [1.2, 9.048, 18.4], [4.927, 9.068, 19.897], [1.144, 5.597, 18.516], [6.264, 0.388, 22.174], [3.538, 3.882, 21.977], [1.01, 3.885, 22.172], [4.791, 7.385, 23.562], [10.031, 1.992, 19.672], [7.379, 9.136, 22.467], [2.126, 2.136, 22.459], [7.694, 9.104, 20.399], [5.937, 2.136, 23.988], [5.026, 4.141, 18.179], [7.672, 4.076, 18.273], [5.816, 9.022, 16.212], [4.79, 0.384, 23.56], [10.043, 3.885, 23.566], [1.158, 2.187, 18.548], [2.506, 3.692, 18.255], [1.012, 7.385, 22.174], [6.264, 7.387, 22.176], [3.807, 3.864, 19.877], [4.791, 3.885, 23.561], [5.938, 5.635, 23.989], [7.557, 7.403, 18.414], [6.161, 9.185, 18.132], [4.954, 5.666, 20.217], [7.378, 2.136, 22.466], [3.496, 2.134, 23.93], [3.498, 5.637, 23.932], [0.691, 5.634, 23.986], [10.043, 7.384, 23.566], [2.353, 2.168, 20.34], [8.984, 7.424, 19.805], [3.54, 7.381, 21.975], [4.841, 2.146, 19.994], [10.396, 7.218, 18.11], [8.788, 3.884, 21.984], [7.378, 5.636, 22.468], [5.937, 9.138, 23.988], [3.739, 0.373, 19.817], [10.403, 4.017, 18.039], [3.665, 6.735, 16.595], [5.033, 7.164, 18.099], [6.286, 2.139, 18.318], [2.507, 7.466, 18.258], [6.96, 8.734, 14.45], [8.642, 1.614, 15.71], [1.966, 5.552, 16.512], [3.7, 3.546, 16.185], [7.878, 3.926, 14.818], [6.635, 5.499, 14.664], [7.59, 0.199, 18.24], [9.881, 3.438, 15.767], [0.756, 9.223, 16.472], [0.282, 2.278, 14.047], [9.024, 9.202, 14.812], [9.782, 7.502, 15.858], [9.635, 7.496, 11.756], [0.608, 1.815, 16.703], [10.364, 0.335, 15.225], [6.199, 6.828, 13.103]]}, "structure_after_r2SCAN": {"cell_angstrom": [10.5, 10.5, 29.0], "elements": "O O O Si O O Si O O Si Si Si O O Si Si O Si O Si O Si Si Si O O Si O Si O O O Si Si O O Si O O Si O O Si O O O O O O O O O O Si O Si Si O O Si O O O O O O O O Si O O O O Hf Hf O O O O O O O O Hf Hf O O Hf O O O Hf O O O O Hf Hf O O O O Hf O Hf O O O Hf O Hf Hf O O O O O Hf Hf Hf O O O Hf Hf O O Hf O Hf O O O Hf O Hf O O O O Hf O Hf O In O Gd O Gd O O Gd O In O Gd O O O Gd O O Gd O", "tags": "01101111001111000100001000001101110101111011110100001100111001111000101021211221222121121211111111222211122221221211122112212211122222112112221111111111111111111111", "positions_angstrom": [[9.99, 1.163, 5.208], [6.938, 1.122, 10.771], [4.32, 8.261, 12.577], [6.334, 0.602, 6.998], [10.274, 8.308, 9.188], [10.215, 6.177, 14.183], [10.373, 6.27, 12.606], [0.413, 9.692, 11.348], [8.33, 4.993, 7.701], [7.31, 4.896, 8.965], [10.525, 1.744, 9.11], [4.425, 9.442, 11.418], [5.691, 8.909, 10.508], [0.057, 2.959, 10.18], [10.016, 8.405, 7.589], [2.273, 7.023, 6.818], [2.165, 5.665, 5.92], [5.644, 7.531, 9.572], [5.89, 4.426, 8.284], [10.462, 2.546, 5.997], [2.137, 4.033, 7.99], [7.879, 7.685, 5.775], [2.433, 5.069, 12.013], [8.198, 4.75, 6.084], [9.816, 9.944, 7.088], [5.176, 10.099, 6.446], [4.969, 8.501, 6.668], [7.59, 0.715, 5.98], [6.236, 1.104, 12.227], [6.905, 6.496, 9.369], [8.616, 7.689, 7.212], [6.29, 2.553, 12.935], [9.846, 4.39, 10.369], [9.796, 8.689, 10.698], [2.608, 6.528, 8.343], [8.227, 4.212, 10.07], [9.007, 10.452, 5.763], [1.862, 3.744, 12.676], [2.649, 4.819, 10.427], [7.802, 0.228, 9.756], [2.02, 1.159, 12.018], [3.49, 7.952, 6.224], [4.768, 6.716, 12.137], [8.335, 9.381, 10.504], [9.132, 1.02, 9.373], [2.994, 2.095, 14.358], [8.546, 9.016, 5.011], [9.812, 4.909, 11.888], [6.987, 0.029, 8.363], [0.841, 7.789, 6.867], [8.214, 6.169, 5.241], [1.482, 3.083, 5.637], [4.651, 6.643, 10.517], [1.853, 2.217, 13.255], [6.249, 7.796, 5.93], [5.566, 3.624, 6.885], [1.896, 5.224, 9.071], [7.529, 6.592, 15.217], [1.29, 0.791, 9.462], [2.477, 4.132, 6.405], [10.492, 2.224, 7.58], [7.029, 0.188, 13.359], [4.798, 0.371, 12.045], [3.003, 9.635, 10.662], [3.829, 5.536, 12.697], [5.664, 2.043, 7.198], [4.088, 3.887, 6.257], [4.992, 8.235, 8.257], [1.696, 0.09, 10.877], [6.736, 4.058, 5.837], [0.282, 5.378, 9.422], [9.41, 3.754, 5.654], [3.796, -0.253, 21.74], [8.926, -0.3, 19.674], [2.384, 5.004, 22.224], [5.032, 4.914, 15.293], [2.624, 8.44, 20.101], [9.004, 1.505, 23.704], [9.006, 8.501, 23.705], [2.672, 5.049, 19.946], [1.269, -0.246, 21.939], [6.52, 3.255, 21.94], [0.947, 8.505, 23.751], [6.668, 5.014, 18.555], [10.3, -0.247, 23.332], [10.32, 8.708, 19.371], [10.413, 5.002, 19.818], [2.385, 8.504, 22.225], [5.819, 1.835, 15.941], [9.005, 5.005, 23.707], [2.382, -0.242, 18.241], [9.308, 3.286, 19.571], [7.893, 1.511, 20.073], [1.453, 6.348, 12.197], [7.929, 5.029, 20.121], [5.155, -0.288, 17.969], [4.082, 6.771, 19.716], [7.221, 1.824, 14.663], [9.048, 6.748, 21.747], [3.755, 8.502, 23.698], [9.048, -0.251, 21.748], [0.946, 1.505, 23.752], [1.436, 8.448, 18.208], [5.156, 8.486, 19.718], [1.513, 5.021, 18.268], [6.521, -0.244, 21.939], [3.795, 3.251, 21.741], [1.267, 3.254, 21.936], [5.048, 6.754, 23.326], [10.258, 1.33, 19.353], [7.636, 8.505, 22.232], [2.383, 1.505, 22.224], [7.904, 8.439, 20.148], [6.194, 1.504, 23.753], [5.35, 3.533, 18.014], [8.027, 3.476, 18.053], [5.456, 8.256, 16.104], [5.048, -0.247, 23.325], [10.3, 3.253, 23.33], [1.43, 1.57, 18.31], [2.794, 3.082, 18.085], [1.27, 6.753, 21.938], [6.521, 6.755, 21.941], [4.104, 3.25, 19.672], [5.048, 3.254, 23.325], [6.195, 5.003, 23.753], [7.998, 6.731, 18.062], [6.302, 8.567, 18.025], [5.239, 5.019, 20.041], [7.635, 1.505, 22.231], [3.753, 1.502, 23.695], [3.755, 5.005, 23.696], [0.948, 5.003, 23.751], [10.3, 6.753, 23.33], [2.597, 1.532, 20.123], [9.299, 6.779, 19.603], [3.797, 6.75, 21.74], [5.085, 1.519, 19.767], [10.759, 6.62, 17.97], [9.045, 3.252, 21.748], [7.635, 5.005, 22.233], [6.194, 8.506, 23.752], [3.942, -0.222, 19.611], [10.745, 3.451, 17.899], [4.126, 6.48, 16.303], [5.406, 6.55, 18.048], [6.57, 1.511, 18.088], [2.867, 6.982, 18.025], [6.777, 8.431, 14.305], [8.82, 1.258, 15.674], [2.433, 5.039, 16.405], [3.914, 3.151, 16.007], [8.12, 3.617, 14.744], [6.761, 5.039, 14.165], [7.804, -0.52, 18.022], [10.112, 3.029, 15.707], [0.722, 8.78, 16.4], [0.374, 1.932, 13.873], [8.762, 8.968, 14.947], [9.472, 7.189, 16.006], [9.637, 7.5, 11.786], [0.912, 1.306, 16.45], [10.472, -0.125, 15.034], [6.245, 6.553, 12.772]]}, "run_times": ["melt and quench of 2 cells with the learned potential PET-MAD, 64 runs (164 atoms): 2,525 to 8,018 s each on 4 vCPUs (AMD EPYC, Intel Xeon).", "r²SCAN relaxation in VASP, 128 runs (164 atoms): 1,011 to 12,956 s each on 16 vCPUs (AMD EPYC, Intel Xeon).", "HSE06 single point in VASP, 4 runs (164 atoms): 1,352 to 2,880 s each on 16 vCPUs (AMD EPYC)."]}